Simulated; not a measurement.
{"formula": "Rb2ThI5Br", "space_group": "I4mm", "property": "spin–orbit splittings at the band edges", "method": {"name": "r²SCAN with spin–orbit coupling", "program": "dft", "known_error": "In our tests on 11 semiconductors with no atom heavier than tellurium, r²SCAN's split-off energies were typically 5% under the measured ones (in Carrier and Wei, arXiv:cond-mat/0403409), while its gaps are usually too narrow, and its spin splittings have had only one test against measurement (Sakano et al., arXiv:1205.3005)."}, "notes": ["The bands, and so the gap, were made self-consistent with spin–orbit coupling, with no atom moved.", "The remaining notes are on the crystal's structure and ground state.", "The gap of a halide in r²SCAN+rVV10 is typically 25 to 35% too narrow, by our tests.", "With spin–orbit coupling a gap in r²SCAN+rVV10 is usually too narrow, so it needn't be nearer the real one than the gap without."], "values": {"r²SCAN_gap_without_the_coupling_eV": 3.4, "r²SCAN_gap_with_the_coupling_eV": 3.16, "valence_top_at": "Γ", "conduction_bottom_at": "Γ", "valence_spin_splitting_meV": 0, "valence_spin_splitting_coefficient_α_eV_Å": 0.12, "conduction_spin_splitting_meV": 0, "conduction_spin_splitting_coefficient_α_eV_Å": "under 0.05"}, "structure": {"cell": {"a": 8.425, "c": 11.38}, "sites": [["Rb", "4b", 0, 0.5, 0], ["Th", "2a", 0, 0, 0.2533], ["I", "2a", 0, 0, 0.9864], ["I", "8c", 0.243, 0.243, 0.7459], ["Br", "2a", 0, 0, 0.4996]], "relaxed_in": "r²SCAN+rVV10", "starting_structure": "a calculated one from the Alexandria database"}, "ground_state": {"method": "r²SCAN+rVV10", "program": "dft", "energy_above_hull_meV_per_atom": 33, "magnetic_order": "none"}, "notes_on_the_results": {"notes": ["Without the coupling, the valence edge at Γ has three levels within 81 meV. With it, the second pair of levels there lies 49 meV lower than the first, and the third 372 meV lower. The closest fit to one threefold level has a split-off energy of 340 meV. That doesn't count as a value, since without the coupling another level lies 455 meV lower, and the coupling here may be strong enough to mingle the two.", "Without the coupling, the conduction edge isn't a threefold level that lies clear of the other bands, so it gets no split-off energy.", "Spins at the valence edge: the band's two branches lie within 1 meV of each other. Near Γ they part by 2αk, with a linear coefficient α of 0.12 eV Å across [0 0 1] and next to nothing along it. The two branches carry next to no spin.", "Spins at the conduction edge: the band's two branches lie within 1 meV of each other. Near Γ they have no splitting that is linear in k, or one with a coefficient under 0.05 eV Å. The fit gives about 0.025, which is too small to be resolved here."]}, "run_times": {"this_property": ["r²SCAN single point, 2 runs (9 atoms): 14 s (3×3×3 k-mesh) and 25 s (5×5×5 k-mesh) on 4 vCPUs (Intel Xeon).", "r²SCAN single point with band energies, 2 runs (9 atoms, 3×3×3 k-mesh): 14 s (bands at 3 k-points) and 36 s (bands at 37 k-points) on 4 vCPUs (Intel Xeon).", "r²SCAN+SOC single point with band energies (9 atoms, 3×3×3 k-mesh, with a search for the band edges over many further k-points): 81 s on 16 vCPUs (Intel Xeon).", "Together these used 28 vCPU-minutes."]}}